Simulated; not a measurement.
{"formula": "Y6Bi3SbSe2", "space_group": "C2/m", "property": "relaxed structure and formation energy", "method": {"name": "r²SCAN+rVV10", "program": "our DFT code"}, "notes": ["A learned potential took the relaxation's first steps, and DFT finished it. No distortion of lower symmetry was looked for, except any that an order of spins or orbitals brings, so the crystal may be unstable against one.", "The values with spin–orbit coupling rest on a further run, with no atom moved. All the others leave it out. In our tests on six compounds, our DFT code and VASP differed by 0.01 eV per atom on average in the coupling's effect on the formation energy.", "The hull is built from a list of measured and predicted phases of these elements, in the same method. Most of those were relaxed by a learned potential and then loosely by DFT, which in a few left the potential's cell as it was.", "In our tests the cohesive energies of 22 transition metals missed by 0.4 eV per atom on average, and a compound carries its elements' errors in proportion.", "Without spin–orbit coupling, which lowers free atoms of Tl, Pb, Bi and Po, the cohesive energy is too high.", "The states at the Fermi level are averaged over about 0.1 eV.", "A label such as Y1 counts that element's sites, in the structure's order.", "The formation energy is relative to hcp Y (ferromagnetic in r²SCAN+rVV10, unlike the real metal; the moments lower that metal by about 40 meV per Y atom), rhombohedral Bi, rhombohedral Sb and trigonal Se.", "Our list of phases has no other structure of this formula, so none was compared."], "structure": {"cell": {"a": 7.47, "b": 12.929, "c": 7.469, "beta": 109.49}, "sites": [["Y", "4i", 0.2397, 0, 0.7359], ["Y", "8j", 0.2492, 0.3307, 0.74], ["Bi", "2a", 0, 0, 0], ["Bi", "4g", 0, 0.3359, 0], ["Sb", "2d", 0, 0.5, 0.5], ["Se", "4h", 0, 0.1669, 0.5]], "relaxed_in": "r²SCAN+rVV10", "before_relaxation": {"source": "a calculated one from the Alexandria database", "space_group": "C2/m", "cell": {"a": 7.513, "b": 13.014, "c": 7.523, "beta": 109.43}, "sites": [["Y", "4i", 0.2373, 0, 0.7331], ["Y", "8j", 0.249, 0.3303, 0.7387], ["Bi", "2a", 0, 0, 0], ["Bi", "4g", 0, 0.3367, 0], ["Sb", "2d", 0, 0.5, 0.5], ["Se", "4h", 0, 0.1673, 0.5]]}}, "values": {"formation_energy_eV_per_atom": -1.475, "energy_above_hull_meV_per_atom": 15, "cohesive_energy_eV_per_atom": 4.97, "band_gap_eV": 0.0, "states_at_fermi_level_per_eV_per_atom": 0.31, "unenhanced_sommerfeld_coefficient_mJ_per_K2_per_mol_of_atoms": 0.74, "density_g_per_cm3": 7.03, "volume_Å3_per_atom": 28.33, "magnetic_order": "none", "formation_energy_with_spin_orbit_eV_per_atom": -1.463, "band_gap_with_spin_orbit_eV": 0.0, "states_at_fermi_level_with_spin_orbit_per_eV_per_atom": 0.32, "dimensions_of_bonding": 3, "is_polar": false, "nearest_neighbours_Å": {"Y–Se": 2.98, "Y–Sb": 3.03, "Y–Bi": 3.07}, "neighbours": {"Y1": "2 Se at 2.98 Å, 1 Sb at 3.03 Å and 3 Bi (1 at 3.07 and 2 at 3.10 Å)", "Y2": "2 Se at 2.99 Å, 1 Sb at 3.04 Å and 3 Bi (1 at 3.08 and 2 at 3.11 Å)", "Bi1": "6 Y (2 at 3.07 and 4 at 3.11 Å) [octahedron]", "Bi2": "6 Y (2 at 3.08, 2 at 3.10 and 2 at 3.11 Å) [octahedron, angles 87 to 94°]", "Sb": "6 Y (2 at 3.03 and 4 at 3.04 Å) [octahedron]", "Se": "6 Y (2 at 2.98 and 4 at 2.99 Å) [SeY₆ octahedron]"}, "lowest_mixture_of_other_formulas": [{"formula": "YBi", "space_group": "Fm-3m", "share_of_atoms": 0.5, "formation_energy_eV_per_atom": -1.141, "structure_is_from": "the Materials Project"}, {"formula": "YSe", "space_group": "Fm-3m", "share_of_atoms": 0.25, "formation_energy_eV_per_atom": -2.041, "structure_is_from": "the Materials Project"}, {"formula": "Y3Sb2Se", "space_group": "Immm", "share_of_atoms": 0.25, "formation_energy_eV_per_atom": -1.634, "structure_is_from": "OQMD"}], "energy_above_that_mixture_meV_per_atom": 15}, "notes_on_the_results": {"notes": ["No lower state came from starting with parallel spins."], "on_the_method": {"known_error": "On compounds with a large volume per atom in our tests, it missed measured formation enthalpies by 0.06 eV per atom and volumes by 1.7% on average. Its competing phases and elements may have used any of our builds. Put on one zero, their energies agreed within 0.13 meV per atom in nine of ten, but about one magnetic run in fifty ended in another state."}}, "run_times": {"relaxation_and_ground_state": ["The learned potential PET-MAD, first guess at the structure, which DFT may not use (12 atoms): 9 s on 4 vCPUs (AMD EPYC).", "Our DFT code, r²SCAN+rVV10 single point (12 atoms, 3×3×3 k-mesh, spin-polarised): 18 s on 4 vCPUs (AMD EPYC).", "Our DFT code, r²SCAN+rVV10 single point, 4 runs (12 atoms): from 7 s (96 k-points, light settings) to 14 s (256 k-points) on 16 vCPUs (AMD EPYC), summing to 41 s.", "Our DFT code, r²SCAN+rVV10 relaxation (12 atoms, 5×5×5 k-mesh, 4 steps): 13 s on 16 vCPUs (AMD EPYC).", "Our DFT code, r²SCAN+rVV10 single point with band energies (12 atoms, 135 k-points, bands at 211 k-points): 21 s on 16 vCPUs (AMD EPYC).", "Our DFT code, r²SCAN+rVV10 single point with density of states (12 atoms, 63 k-points, 504-point k-mesh for the density of states): 16 s on 16 vCPUs (AMD EPYC).", "Our DFT code, r²SCAN+rVV10+SOC single point with density of states (12 atoms, 63 k-points, 504-point k-mesh for the density of states): 52 s on 16 vCPUs (AMD EPYC).", "Together these used 40 vCPU-minutes."]}}